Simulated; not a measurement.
{"series": "MoCp2Cl2* + H* → MoCpCl2* + CpH* (CpH is cyclopentadiene, C5H6) (Cp is cyclopentadienyl, C5H5) on Mo(110)", "what_changes": "the layer that covers the face", "about": "These values are gathered from the members' own records, and the series may have further members that aren't given here. A pair of members is compared in the methods that have both. The methods disagree on it if two put it in opposite orders, each by more than any stated margin, and it's otherwise too close to tell if one is within that margin. Signs are counted likewise. A percentage is null where the mean size is within the margin. Agreement between methods doesn't show that they're right.", "quantities": [{"quantity": "the top above the reactants, in eV", "methods_and_checks": ["Plane-wave PAW DFT. rev-vdW-DF2 made the structures and vibrations, from starts that learned potentials proposed, and r²SCAN+rVV10, optB88-vdW and RPBE are single points on those structures. optB88-vdW is close kin to rev-vdW-DF2, so their agreement shows little. RPBE has no dispersion, so it binds large fragments too weakly, to the slab and to each other. A star marks what is adsorbed. Energies are electronic, with no zero-point energy unless they say so. PET-MAD ran with D3 dispersion. A covered cell keeps its whole layer, and no barrier to getting through that is counted. Against 15 barriers of small molecules on Ru, Rh, Ir and NiAl, derived from measurements (three are those of functionals that match molecular beams, one of them RPBE), the mean absolute error was 0.41 eV (46% of the mean size) in rev-vdW-DF2, 0.50 (55%) in r²SCAN+rVV10, 0.35 (39%) in optB88-vdW and 0.16 (18%) in RPBE. On average rev-vdW-DF2 put the 7 from the gas 0.56 eV (77%) too low, the 5 splittings on the surface 0.29 eV (31%) too low and the 3 recombinations 0.28 eV (22%) too high. In rev-vdW-DF2, 29 differences between them of over 0.2 eV (0.87 on average) were 58% off, and 86% had the right sign. So rev-vdW-DF2 missed our pass mark (0.2 eV and 25%, with differences under 50% off and 85% right in sign). RPBE met it. Trends between faces are barely tested. No measured case had a halogen, a precursor or a large ligand, or was on Mo or a silicide. That check is of clean faces. Among spectators only two values were checked, water's binding among O on Ru and CO's barrier to burning among O on Rh (with 0.44 of a layer, against the measured 0.5), and the mean absolute error was 0.18 eV (20% of the mean size) in rev-vdW-DF2, 0.33 (37%) in r²SCAN+rVV10, 0.18 (21%) in optB88-vdW and 0.27 (30%) in RPBE. These are too few for a pass."], "members": [{"member": "none", "note": "On the lowest proposed path DFT couldn't converge this step's saddle, so the barrier is only an estimate, which may be too high or too low.", "rev-vdW-DF2": 1.01, "r²SCAN+rVV10": 0.97, "RPBE": 0.92}, {"member": "H*, 20 in the cell, or 11.4 a nm²", "note": "On the lowest proposed path DFT couldn't converge this step's saddle, so the barrier is only an estimate, which may be too high or too low. Its own record lists doubts.", "r²SCAN+rVV10": 0.97, "optB88-vdW": 1.02, "RPBE": 1.38}]}]}